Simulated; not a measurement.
{"formula": "Hf2ZrSnN", "space_group": "Cmcm", "property": "plasma frequency and Fermi velocity", "method": {"name": "r²SCAN", "program": "The DFT code and BoltzTraP2 26.3.1", "known_error": "In our tests on 28 metals, its plasma frequencies missed the measured ones by 13% in the median and were mostly too high, most of all in the magnets Fe and FeSn, at 1.7 and 2.6 times the measured."}, "notes": ["BoltzTraP2 interpolated the bands from 551 irreducible k-points. The sums over the Fermi surface are at 300 K, without spin–orbit coupling. The plasma frequency is Drude's, unscreened. All electrons are taken to have one mean free path λ, which isn't calculated. Correlations that make electrons heavier are left out."], "structure": {"cell": {"a": 3.406, "b": 11.595, "c": 9.009}, "sites": [["Hf", "8f", 0, 0.3764, 0.0391], ["Zr", "4c", 0, 0.0403, 0.25], ["Sn", "4c", 0, 0.7485, 0.25], ["N", "4a", 0, 0, 0]], "relaxed_in": "r²SCAN", "starting_structure": "a calculated one, made by putting other elements into a structure from the Materials Project or the Crystallography Open Database and relaxing it with the learned potential PET-OMat"}, "values": {"plasma_frequency_eV": 3.53, "rms_fermi_velocity_1e5_m_per_s": 4.39, "resistivity_times_mean_free_path_1e-16_ohm_m2": 18.3, "lowest_plasma_frequency_eV": 2.26, "highest_plasma_frequency_eV": 4.89, "resistivity_times_mean_free_path_along_best_axis_1e-16_ohm_m2": 9.98, "resistivity_times_mean_free_path_along_worst_axis_1e-16_ohm_m2": 39.2}, "ground_state": {"method": "r²SCAN", "program": "dft", "energy_above_hull_meV_per_atom": 49, "magnetic_order": "none"}, "notes_on_the_results": {"notes": ["The plasma frequency is 4.89 eV along a, 2.90 along c and 2.26 along b, with a root mean square of 3.53. On their own k-mesh, these sums have 0.44 states per eV and atom at the Fermi level.", "The resistivity times λ is 9.98 × 10⁻¹⁶ Ω m² along a, 26.0 along c and 39.2 along b, with a harmonic mean of 18.3."]}, "run_times": {"this_property": ["r²SCAN single point with band energies, 5 runs (10 atoms, 288 k-points): from 11 s (bands at 88 k-points) to 25 s (bands at 320 k-points) on 16 vCPUs (AMD EPYC), summing to 87 s.", "BoltzTraP2, band interpolation and Boltzmann transport, 3 runs (10 atoms, 8 bands): from 3 s (88 irreducible k-points) to 4 s (551 irreducible k-points) on 4 vCPUs (AMD EPYC), summing to 10 s.", "Together these used 24 vCPU-minutes."]}}